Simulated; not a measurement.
{"step": "BH2N(CH3)2* → BHN(CH3)2* + H*", "face": "Mo(110)", "about": "Part of a network of reactions for the thermal atomic layer deposition of Mo on itself. The slab was cut from the crystal at rev-vdW-DF2's lattice (a = 3.149 Å), and is 6.7 Å thick, with its lowest 50% of atoms held. In rev-vdW-DF2's tests of this slab with Cl, CO and an adatom, a finer k-mesh than the energies' moved an energy of adsorption by up to 0.03 eV (1.5%), a wider cell (where the site was the same) by 0.02 eV (0.8%), and more held layers by 0.02 eV (0.9%), where the percentages are of those energies' mean size. ", "method": "Plane-wave PAW DFT in our DFT code. rev-vdW-DF2 made the structures and vibrations, from starts that learned potentials proposed, and r²SCAN+rVV10, optB88-vdW and RPBE are single points on those structures. optB88-vdW is close kin to rev-vdW-DF2, so their agreement shows little, and RPBE has no dispersion, so it binds large fragments too weakly. A star marks what is adsorbed. Each fragment is alone in its cell on a clean face, where a film that grows is crowded and rough. Energies are electronic, with no zero-point energy unless they say so. The slab is Mo64, with its lowest 32 atoms held, in a cell of 1.12 nm² by 25 Å, with a dipole correction. Its k-mesh is 2×2 shifted for structures and 3×3 for energies, which are extrapolated from a Gaussian smearing of 0.2 eV. Each energy had a search for lower electronic states. rev-vdW-DF2's also tested for a magnet, and the other methods have spin only where it found one. Wavenumbers are with the slab held still, so by the reduced mass the stretch of a bond to one of its atoms is too low, by up to about half where that atom is much the lighter. Reactants and products are each at their lowest found, and apart, from runs that aren't among those timed here. Free molecules and solids were relaxed in rev-vdW-DF2 too, in cells and meshes of their own, and each method has one cutoff for them and the slab. Atoms count as bonded within 1.22 times the sum of their covalent radii plus 0.1 Å, and hollows of different stacking aren't told apart.", "search": "The learned potential PET-MAD began 18 scans and 40 guesses with the bonds half made, and refined the lowest, which it also tried at 24 other places. Another learned potential climbed from 32 copies of the lowest tops. DFT tried 4 of the lowest paths, and a lower one may exist. Moves between sites and conformers are taken to be faster than the step. One calculator jumped between all these structures, which is the likely cause of any warning on its trajectory's energy.", "known_errors": ["Against 15 barriers of small molecules on Ru, Rh, Ir and NiAl, derived from measurements (three are those of functionals that match molecular beams, one of them RPBE), the mean absolute error was 0.41 eV (46% of the mean size) in rev-vdW-DF2, 0.50 (55%) in r²SCAN+rVV10, 0.35 (39%) in optB88-vdW and 0.16 (18%) in RPBE. On average rev-vdW-DF2 put the 7 from the gas 0.56 eV (77%) too low, the 5 splittings on the surface 0.29 eV (31%) too low and the 3 recombinations 0.28 eV (22%) too high. In rev-vdW-DF2, 29 differences between them of over 0.2 eV (0.87 on average) were 58% off, and 86% had the right sign. So rev-vdW-DF2 missed our pass mark (0.2 eV and 25%, with differences under 50% off and 85% right in sign). RPBE met it. Trends between faces are barely tested. No measured case had a halogen, a precursor or a large ligand, or was on Mo or a silicide.", "A random 162 steps were searched again on PET-MAD alone, about three times as hard and from another seed. In rev-vdW-DF2 its top was over 0.1 eV lower (about 14% of a typical barrier) in 24, and that much higher in 11. Only 10 of the lower ones were converged saddles that lead to the products, and those were at most 0.5 eV lower.", "As a test of the program alone, VASP made r²SCAN+rVV10 single points on the same structures for 1099 steps of smaller fragments without spin. Its barriers differed from our DFT code's by a mean 0.004 eV (0.6% of their mean size), and by at most 0.03."], "outcome": "The top is a saddle that was converged on DFT's forces, with a negative curvature along its mode. DFT relaxations from its two sides gave the structures before and after it. Those could stop at 0.05 eV/Å, so either may be a shelf and no true minimum.", "top_above_the_reactants_eV": {"rev-vdW-DF2": 0.5, "r²SCAN+rVV10": 0.5, "optB88-vdW": 0.52, "RPBE": 0.45, "range": "0.07 eV, 14% of their mean size (0.02 eV without RPBE)"}, "top_above_the_free_molecule_eV": {"rev-vdW-DF2": -2.0, "r²SCAN+rVV10": -2.28, "optB88-vdW": -1.88, "RPBE": -0.9, "range": "1.38 eV, 78% of their mean size (0.40 eV without RPBE)", "signs": "agree"}, "reaction_energy_eV": {"rev-vdW-DF2": 0.02, "r²SCAN+rVV10": -0.03, "optB88-vdW": 0.05, "RPBE": -0.06, "range": "0.11 eV, of values near zero (0.08 eV without RPBE)", "signs": "differ, but only by RPBE's"}, "rates": {"about": "By transition-state theory, at kT/h over the highest in free energy of the top and the two sides, with no tunnelling, diffusion or count of equivalent paths. Where two fragments meet, a constant is per site, and is to be multiplied by both coverages. The adsorbate's atoms vibrate harmonically on a rigid slab, with imaginary modes and those under 50 cm⁻¹ raised to that, which understates the entropy of what is loosely bound.", "°C": [200, 300, 400], "forward": {"rev-vdW-DF2_zero_point_change_to_the_top_eV": -0.13, "rev-vdW-DF2_prefactor_over_the_top_at_300_°C_per_s": "2.9e+13", "log10_rate_constant_per_s": {"rev-vdW-DF2": [9.4, 10.2, 10.8], "r²SCAN+rVV10": [9.4, 10.2, 10.8], "optB88-vdW": [9.2, 10.0, 10.6], "RPBE": [9.9, 10.6, 11.1], "range": [0.7, 0.6, 0.5], "range_without_RPBE": [0.2, 0.2, 0.2]}}, "backward": {"rev-vdW-DF2_zero_point_change_to_the_top_eV": -0.03, "rev-vdW-DF2_prefactor_over_the_top_at_300_°C_per_s": "4.8e+12", "log10_rate_constant_per_s": {"rev-vdW-DF2": [7.8, 8.7, 9.3], "r²SCAN+rVV10": [7.3, 8.3, 9.0], "optB88-vdW": [7.9, 8.8, 9.4], "RPBE": [7.5, 8.4, 9.1], "range": [0.6, 0.5, 0.4], "range_without_RPBE": [0.6, 0.5, 0.4]}}, "from_the_gas": {"about": "Of an ideal gas that is trapped at every collision, and then either leaves or takes this step, on 15 sites a nm².", "collisions_per_site_and_s_at_10_Pa": [11000.0, 9700.0, 9000.0], "log10_chance_per_collision": {"rev-vdW-DF2": [0.0, 0.0, 0.0], "r²SCAN+rVV10": [0.0, 0.0, 0.0], "optB88-vdW": [0.0, 0.0, 0.0], "RPBE": [0.0, 0.0, 0.0], "range": [0.0, 0.0, 0.0], "range_without_RPBE": [0.0, 0.0, 0.0]}}}, "in_rev-vdW-DF2": {"apart": {"BH2N(CH3)2*": "B to 3 Mo; H to 1 Mo (×2); N to 1 Mo", "BHN(CH3)2*": "B to 3 Mo; H to 1 Mo; N to 1 Mo", "H*": "H to 3 Mo"}, "along_the_path": {"before": {"eV_against_the_top_on_the_structures_mesh": -0.47, "parting_B1–H2_Å": 1.29, "bonded": "B to 3 Mo; H to 1 Mo (×2); N to 1 Mo"}, "top": {"eV_against_the_top_on_the_structures_mesh": 0.0, "parting_B1–H2_Å": 2.03, "bonded": "B to 3 Mo; H to 1 Mo (×2); N to 1 Mo"}, "after": {"eV_against_the_top_on_the_structures_mesh": -0.53, "parting_B1–H2_Å": 3.5, "bonded": "B to 3 Mo; H to 3 Mo; H to 1 Mo; N to 1 Mo"}}, "at_the_top": {"bonds_to_the_slab_Å": {"B1–Mo(s)": [2.25, 2.27, 2.33], "H2–Mo(s)": [1.79], "H3–Mo(s)": [1.93], "N4–Mo(s)": [2.34]}, "own_bonds_Å": {"B1–H3": 1.3, "B1–N4": 1.48, "N4–C5": 1.48, "N4–C9": 1.48}, "bader_charge_e": -0.76, "bader_charges_e": {"B1": 0.77, "N4": -1.39, "C5": 0.31, "C9": 0.3}, "work_function_eV": {"clean": 4.84, "with_it": 4.16}, "d_band_centre_of_the_bonded_atoms_when_clean_eV": -0.21, "largest_move_of_a_slab_atom_Å": 0.11, "wavenumbers_cm-1": "710i 78 108 138 210 231 238 252 339 359 434 462 540 606 821 1004 1021 1072 1120 1126 1253 1288 1375 1403 1407 1423 1431 1445 1608 1846 2892 2899 2959 2966 2996 2997", "structure_Å": "B1 0.00 0.00 1.60; H2 -1.50 1.35 1.74; H3 1.08 0.63 1.96; N4 -0.32 -1.21 2.39; C5 0.75 -1.82 3.20; H6 1.72 -1.70 2.70; H7 0.80 -1.33 4.19; H8 0.55 -2.90 3.34; C9 -1.61 -1.33 3.10; H10 -2.40 -0.84 2.51; H11 -1.55 -0.82 4.08; H12 -1.86 -2.39 3.25; Mo(s) -1.35 0.90 0.02; Mo(s) -0.37 -1.75 0.11; Mo(s) 1.44 0.81 0.07"}}, "notes": ["No barrier was sought between the gas and its adsorbed state."], "run_times": ["a search for a fragment's poses with the learned potential PET-MAD (76 atoms): 224 s on 16 vCPUs (AMD EPYC).", "a search for a step's saddles with the learned potential PET-MAD (76 atoms): 551 s on 16 vCPUs (AMD EPYC).", "rev-vdW-DF2 search for a saddle and its ends in our DFT code, with the learned potential PET-MAD choosing the steps, 2 runs (76 atoms): 549 to 708 s each on 16 vCPUs (AMD EPYC).", "rev-vdW-DF2 relaxation of a slab in our DFT code (64 atoms): 29 s on 16 vCPUs (AMD EPYC).", "rev-vdW-DF2 single point on a slab in our DFT code, with a search for lower electronic states, 3 runs (64 to 76 atoms): 20 to 388 s each on 16 vCPUs (AMD EPYC).", "r²SCAN+rVV10 single point on a slab in our DFT code, with a search for lower electronic states, 2 runs (64 to 76 atoms): 166 to 214 s each on 16 vCPUs (AMD EPYC).", "optB88-vdW single point on a slab in our DFT code, with a search for lower electronic states, 2 runs (64 to 76 atoms): 41 to 86 s each on 16 vCPUs (AMD EPYC).", "RPBE single point on a slab in our DFT code, with a search for lower electronic states, 2 runs (64 to 76 atoms): 45 to 68 s each on 16 vCPUs (AMD EPYC).", "searches for saddles and their ends with a learned potential, and not DFT (76 atoms): 14 s on one shared H100.", "rev-vdW-DF2 force constants of an adsorbate by finite differences in our DFT code, 2 runs (76 atoms): 782 to 929 s each on 16 vCPUs (AMD EPYC)."]}